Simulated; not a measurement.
{"formula": "CaGa", "space_group": "Cmcm", "property": "plasma frequency and Fermi velocity", "method": {"name": "r²SCAN", "program": "The DFT code and BoltzTraP2 26.3.1", "known_error": "In our tests on 28 metals, its plasma frequencies missed the measured ones by 13% in the median and were mostly too high, most of all in the magnets Fe and FeSn, at 1.7 and 2.6 times the measured."}, "notes": ["BoltzTraP2 interpolated the bands from 335 irreducible k-points. The sums over the Fermi surface are at 300 K, without spin–orbit coupling. The plasma frequency is Drude's, unscreened. All electrons are taken to have one mean free path λ, which isn't calculated. Correlations that make electrons heavier are left out."], "caution": "The crystal's structure or ground state is in some doubt; see the notes after the results.", "values": {"plasma_frequency_eV": 4.17, "rms_fermi_velocity_1e5_m_per_s": 6.18, "resistivity_times_mean_free_path_1e-16_ohm_m2": 18.6, "lowest_plasma_frequency_eV": 2.37, "highest_plasma_frequency_eV": 6.15, "resistivity_times_mean_free_path_along_best_axis_1e-16_ohm_m2": 9.47, "resistivity_times_mean_free_path_along_worst_axis_1e-16_ohm_m2": 39.8}, "structure": {"cell": {"a": 4.11, "b": 11.474, "c": 4.366}, "sites": [["Ca", "4c", 0, 0.1455, 0.25], ["Ga", "4c", 0, 0.4335, 0.25]], "relaxed_in": "r²SCAN", "starting_structure": "a calculated one from the Materials Project"}, "ground_state": {"method": "r²SCAN", "program": "dft", "energy_above_hull_meV_per_atom": 0, "magnetic_order": "none"}, "notes_on_the_results": {"notes": ["The plasma frequency is 6.15 eV along a, 2.94 along c and 2.37 along b, with a root mean square of 4.17.", "The resistivity times λ is 9.47 × 10⁻¹⁶ Ω m² along a, 32.8 along c and 39.8 along b, with a harmonic mean of 18.6.", "The remaining notes are on the crystal's structure and ground state.", "Learned potentials relaxed some other structures of this formula and put them higher, and DFT didn't calculate them, so one may still be lower."]}, "run_times": {"this_property": ["r²SCAN single point with band energies, 3 runs (4 atoms, 480 k-points): from 5 s (bands at 132 k-points) to 18 s (bands at 335 k-points) on 4 vCPUs, summing to 32 s.", "BoltzTraP2, band interpolation and Boltzmann transport, 2 runs (4 atoms, 3 bands): 4 s (132 irreducible k-points) and 6 s (335 irreducible k-points) on 4 vCPUs (Intel Xeon).", "Together these used 2.8 vCPU-minutes."]}}